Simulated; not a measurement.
{"formula": "ScAlSi", "space_group": "Cmcm", "property": "relaxed structure and formation energy", "method": {"name": "r²SCAN", "program": "dft", "known_error": "On alloys and other crystals with few anions or none in our tests, it missed measured formation enthalpies by 0.05 eV per atom and volumes by 1.5% on average. Its competing phases and elements may have used any of our builds. Put on one zero, their energies agreed within 0.13 meV per atom in nine of ten, but about one magnetic run in fifty ended in another state."}, "notes": ["A learned potential took the relaxation's first steps, and DFT finished it. No distortion of lower symmetry was looked for, except any that an order of spins or orbitals brings, so the crystal may be unstable against one.", "The hull is built from a list of measured and predicted phases of these elements, in the same method. Most of those were relaxed by a learned potential and then loosely by DFT, which in a few left the potential's cell as it was.", "In our tests the cohesive energies of 22 transition metals missed by 0.4 eV per atom on average, and a compound carries its elements' errors in proportion.", "The states at the Fermi level are averaged over about 0.1 eV.", "The formation energy is relative to hcp Sc (ferromagnetic in r²SCAN, unlike the real metal; the moments lower that metal by about 40 meV per Sc atom), fcc Al and diamond Si.", "Our list of phases has no other structure of this formula, so none was compared."], "structure": {"cell": {"a": 3.889, "b": 9.689, "c": 5.472}, "sites": [["Sc", "4c", 0, 0.3058, 0.25], ["Al", "4a", 0, 0, 0], ["Si", "4c", 0, 0.6066, 0.25]], "relaxed_in": "r²SCAN", "before_relaxation": {"source": "a calculated one, made by putting other elements into a structure from the Materials Project or the Crystallography Open Database and relaxing it with the learned potential PET-OMat", "space_group": "Cmcm", "cell": {"a": 3.917, "b": 9.649, "c": 5.517}, "sites": [["Sc", "4c", 0, 0.305, 0.25], ["Al", "4a", 0, 0, 0], ["Si", "4c", 0, 0.6062, 0.25]]}}, "values": {"formation_energy_eV_per_atom": -0.61, "energy_above_hull_meV_per_atom": 11, "cohesive_energy_eV_per_atom": 4.71, "band_gap_eV": 0.0, "states_at_fermi_level_per_eV_per_atom": 0.3, "unenhanced_sommerfeld_coefficient_mJ_per_K2_per_mol_of_atoms": 0.72, "density_g_per_cm3": 3.22, "volume_Å3_per_atom": 17.18, "magnetic_order": "none", "dimensions_of_bonding": 3, "is_polar": false, "nearest_neighbours_Å": {"Al–Si": 2.59, "Sc–Si": 2.74}, "neighbours": {"Sc": "5 Si (2 at 2.74, 2 at 2.86 and 1 at 2.91 Å), 6 Al (4 at 3.03 and 2 at 3.26 Å) and 4 Sc at 3.53 Å", "Al": "4 Si at 2.59 Å, 2 Al at 2.74 Å and 6 Sc (4 at 3.03 and 2 at 3.26 Å)", "Si": "4 Al at 2.59 Å and 5 Sc (2 at 2.74, 2 at 2.86 and 1 at 2.91 Å)"}, "shortest_distances_of_other_pairs_Å": {"Si–Si": 3.43}, "lowest_mixture_of_other_formulas": [{"formula": "Sc2Al3Si2", "space_group": "C2/m", "share_of_atoms": 0.583, "formation_energy_eV_per_atom": -0.537, "structure_is_by_analogy": true}, {"formula": "Sc2AlSi2", "space_group": "P4/mbm", "share_of_atoms": 0.417, "formation_energy_eV_per_atom": -0.739, "structure_is_from": "the Materials Project"}], "energy_above_that_mixture_meV_per_atom": 11}, "notes_on_the_results": {"notes": ["The relaxed crystal is itself among the listed phases, one built by analogy with a form of ScAlGe.", "No lower state came from starting with parallel spins."]}, "run_times": {"relaxation_and_ground_state": ["r²SCAN single point, 5 runs (6 atoms): from 6 s (96 k-points, spin-polarised) to 15 s (900 k-points) on 4 vCPUs (Intel Xeon), summing to 49 s.", "r²SCAN relaxation (6 atoms, 384 k-points, 6 steps): 10 s on 4 vCPUs (AMD EPYC 9R45).", "r²SCAN single point with band energies (6 atoms, 400 k-points, bands at 357 k-points): 11 s on 4 vCPUs (Intel Xeon 6975P-C).", "Together these used 4.7 vCPU-minutes."]}}